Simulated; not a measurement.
{"formula": "Hf4NiN2", "space_group": "Cmcm", "property": "optical response and colour of a metal", "method": {"name": "r²SCAN", "program": "dft", "known_error": "In our tests on 21 metals, its reflectance near 633 nm missed the measured one by 4 percentage points in the median, but by 19 to 28 in copper, TiN and AuAl₂, and in an earlier test by 38 in VN."}, "notes": ["The spectrum is that of independent particles, without local fields or spin–orbit coupling. The free electrons' damping isn't calculated, but taken as 0.1 eV. The transitions between bands are smeared by 0.1 eV, and their lifetimes, which would smooth peaks and dips, are left out.", "A reflectance is a flat surface's at normal incidence, and the colour is that of its mirror reflection in daylight. They and ε are means over polarisations. The film is free-standing and has that mean ε, and the sunlight is AM1.5G. The sphere is far smaller than the wavelength, and a value for a range is a mean over photon energy.", "The lowest plasmon is taken as the first energy at which ε₁ rises through zero with an ε₂ under 2, or under 5 if that zero is sharp. The strongest peak of energy loss can lie far higher. Over 8 eV ε₁ often grazes zero, so the plasmon can be many eV wide, and another zero could have counted. Its energy hasn't been tested against measurement."], "structure": {"cell": {"a": 3.252, "b": 10.84, "c": 11.457}, "sites": [["Hf", "4a", 0, 0, 0], ["Hf", "4c", 0, 0.4322, 0.25], ["Hf", "8f", 0, 0.2672, 0.6119], ["Ni", "4c", 0, 0.1134, 0.25], ["N", "8f", 0, 0.3657, 0.0596]], "relaxed_in": "r²SCAN", "starting_structure": "a calculated one from the Alexandria database"}, "values": {"unscreened_plasma_energy_of_free_electrons_eV": 3.39, "least_unscreened_plasma_energy_over_polarisations_eV": 2.29, "polarisation_of_plasmon_and_onset": "along a", "lowest_plasmon_eV": 18.7, "interband_onset_eV": null, "reflectance_percent": {"450 nm": 41, "550 nm": 43, "633 nm": 45, "650 nm": 46}, "permittivity_at_633_nm": {"ε1": 3.0, "ε2": 12}, "interband_ε2": {"0.5 eV": 47, "0.75 eV": 43, "1 eV": 25, "1.25 eV": 18, "1.5 eV": 17, "2 eV": 12, "3 eV": 13, "5 eV": 7.5}, "colour_CIELAB": {"L*": 72, "a*": 0, "b*": 2, "C*": 2}, "sunlight_absorbed_by_an_opaque_piece_percent": 49, "daylight_through_a_10_nm_film_percent": 34, "width_of_hyperbolic_range_eV": 0.0, "absorption_of_a_small_sphere_in_water_um2_per_um3": {"400 to 700 nm": 16, "700 to 1350 nm": 6.2}, "mean_interband_ε2_from_800_to_2500_nm": 29}, "ground_state": {"method": "r²SCAN", "program": "dft", "energy_above_hull_meV_per_atom": 0, "magnetic_order": "none"}, "notes_on_the_results": {"notes": ["The free electrons' plasma energy is 3.39 eV (4.3 along a, 3.2 along b and 2.3 along c). The plasmon is given for light polarised along a, where the crystal conducts best. That polarisation's ε₁ first rises through zero at 2.44 eV, but with an ε₂ of 11 that is too damped to count as a plasmon. The lowest zero that is sharp, or has little loss, is the plasmon at 18.70 eV.", "For light polarised along a, the ε₂ of the transitions between bands is already over 1 at 0.3 eV, the lowest energy that is looked at, so no onset is given. A clear window, in which it stays under 1 just above the plasmon, is looked for only where the plasmon lies under 5 eV.", "At 633 nm, by axis, ε is −2.1 + 14i along a, 0.06 + 11i along b and 11 + 12i along c. Depending on the polarisation, it reflects 51% along a, 43% along b and 40% along c, a contrast of 11 points.", "The absorption of a small sphere of it in water has no strong, clear peak between 0.5 and 5 eV, but rises to 43 μm² per μm³ by 5 eV. The sphere's plasmon needs ε₁ near −3.5 and a small ε₂.", "From 0.52 eV to 2.43 eV, ε₁ is negative for one polarisation and positive for another, and that is the widest of several such stretches. But to count as hyperbolic it has to be larger in size than ε₂ in both, and no such range is 0.05 eV wide. Within that stretch it comes nearest at 1.16 eV, where ε is −18 + 23i along a, −2.2 + 25i along b and 9.5 + 12i along c."]}, "run_times": {"this_property": ["r²SCAN single point with independent-particle optics (14 atoms, 324 k-points, 248 bands, k·p interpolation between the k-points): 8.2 min on 4 vCPUs (Intel Xeon)."]}}